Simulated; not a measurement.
{"step": "Rh(MeCp)(chd)* → Rh(cyclo[C(CH2)CHCHCHCH])(chd)* + H*", "covered_by": "(MeCp)*, 3 in the cell, or 1.7 a nm²", "abbreviations": {"MeCp": "methylcyclopentadienyl, C6H7", "chd": "1,3-cyclohexadiene, C6H8"}, "face": "Rh(211)", "about": "Part of a network of reactions for the thermal atomic layer deposition of Rh on itself. The slab was cut from the crystal at rev-vdW-DF2's lattice (a = 3.811 Å), and is 8.4 Å thick, with its lowest 50% of atoms held. It has (111) terraces three atoms wide, between (100) steps. In rev-vdW-DF2's tests of this slab with Cl, CO and an adatom, a finer k-mesh than the energies' moved an energy of adsorption by up to 0.02 eV (1.3%), a wider cell (where the site was the same) by 0.006 eV (0.4%), and more held layers by 0.03 eV (1.7%), where the percentages are of those energies' mean size. The clean slab has no moment in rev-vdW-DF2, but r²SCAN+rVV10 has a magnetic state that is 2 meV an atom lower, which isn't used.", "method": "Plane-wave PAW DFT in our DFT code. rev-vdW-DF2 made the structures and vibrations, from starts that learned potentials proposed, and r²SCAN+rVV10, optB88-vdW and RPBE are single points on those structures. optB88-vdW is close kin to rev-vdW-DF2, so their agreement shows little. RPBE has no dispersion, so it binds large fragments too weakly, to the slab and to each other. A star marks what is adsorbed. Energies are electronic, with no zero-point energy unless they say so. PET-MAD ran with D3 dispersion. The slab is Rh120, with its lowest 60 atoms held, in a cell of 1.78 nm² by 27.5 Å, with a dipole correction. Its k-mesh is 2×2 shifted for structures and 2×2 shifted for energies, which are extrapolated from a Gaussian smearing of 0.2 eV. Each energy had a search for lower electronic states. rev-vdW-DF2's also tested for a magnet, and the other methods have spin only where it found one. In a bond or a structure the slab's atoms are marked (s) and the layer's (l), and z is from the slab's highest atom under the layer alone. Atoms count as bonded within 1.22 times the sum of their covalent radii plus 0.1 Å, and hollows of different stacking aren't told apart. Wavenumbers are with the slab held still, so by the reduced mass the stretch of a bond to one of its atoms is too low, by up to about half where that atom is much the lighter. The layer is held still too, so the stretch of a heavy atom's bond to one of its light atoms can be several times too low. The layer's copies are spectators, and whatever the equation names is added to them. Every structure has that same count, which stay whole on the slab but are arranged anew, and its energy is taken against the layer alone, as its own search arranged it, which needn't be the lowest way. What is added can squeeze the spectators into the rest of a small cell, which can cost more than on a wide face at this coverage. Only a metal atom that is added, bare or in a complex, may bond to spectators, and not if one of its ligands is their like. Any other bond to one counts as another species, and so as another step. Whether such a layer would form, or last at a process's temperature, isn't tested here. Each reactant and product is at its lowest found, in a cell of its own with the whole layer. But Rh(MeCp)(chd)* was sought by landing the free molecule, so a lower form may lie behind a barrier. A path may pass through such a form, and the values still count from the given one.", "the_layer_alone_in_rev-vdW-DF2": {"copies_by_their_bonds": {"C to 1 Rh (×5)": 3}}, "search": "The learned potential PET-MAD began 18 scans and 40 guesses with the bonds half made, tried tops in 80 further arrangements of the spectators, and refined the lowest. DFT tried 3 of its lowest paths, and a lower one may exist. Moves between sites, of the spectators too, are taken to be faster than the step.", "known_errors": ["Against 15 barriers of small molecules on Ru, Rh, Ir and NiAl, derived from measurements (three are those of functionals that match molecular beams, one of them RPBE), the mean absolute error was 0.41 eV (46% of the mean size) in rev-vdW-DF2, 0.50 (55%) in r²SCAN+rVV10, 0.35 (39%) in optB88-vdW and 0.16 (18%) in RPBE. On average rev-vdW-DF2 put the 7 from the gas 0.56 eV (77%) too low, the 5 splittings on the surface 0.29 eV (31%) too low and the 3 recombinations 0.28 eV (22%) too high. In rev-vdW-DF2, 29 differences between them of over 0.2 eV (0.87 on average) were 58% off, and 86% had the right sign. So rev-vdW-DF2 missed our pass mark (0.2 eV and 25%, with differences under 50% off and 85% right in sign). RPBE met it. Trends between faces are barely tested. No measured case had a halogen, a precursor or a large ligand, or was on Mo or a silicide.", "In all 26 whole reactions that were checked against tabulated enthalpies (of metal halides, carbonyls and RuO₄), all four methods put the way from the gaseous precursor to the film too far uphill, by a mean 1.6 to 1.9 eV a molecule (47% to 57% of the mean size). Their spread doesn't show this error, and how it's shared among the steps is unknown.", "That check is of clean faces. Among spectators only two values were checked, water's binding among O on Ru and CO's barrier to burning among O on Rh (with 0.44 of a layer, against the measured 0.5), and the mean absolute error was 0.18 eV (20% of the mean size) in rev-vdW-DF2, 0.33 (37%) in r²SCAN+rVV10, 0.18 (21%) in optB88-vdW and 0.27 (30%) in RPBE. These are too few for a pass.", "A lower arrangement may exist. A fragment that is no step's reactant has seldom had such a start.", "Of 161 random states and tops on covered faces, a search twice as long from another seed found one lower by over 0.1 eV for 29 (18%), by 1.12 eV at most, and only a higher one for 25. It found one for 1 of the 2 that had none.", "In 14 random cases with no spin in the narrower cells, VASP's r²SCAN+rVV10 gave the saddles' heights over their two ends within 0.008 eV of this program's on average (1.0% of their mean size), and 0.04 eV at worst."], "outcome": "The top is a saddle that was converged on DFT's forces, with a negative curvature along its mode. DFT relaxations from its two sides gave the structures before and after it. Those could stop at 0.05 eV/Å, so either may be a shelf and no true minimum.", "top_above_the_reactants_eV": {"covered": {"rev-vdW-DF2": 0.63, "r²SCAN+rVV10": 0.66, "optB88-vdW": 0.73, "RPBE": 0.66, "range": "0.10 eV, 15% of their mean size (0.10 eV without RPBE)"}, "clean": {"rev-vdW-DF2": 0.62, "r²SCAN+rVV10": 0.69, "optB88-vdW": 0.71, "RPBE": 0.48}}, "top_above_the_free_molecule_eV": {"covered": {"rev-vdW-DF2": -1.98, "r²SCAN+rVV10": -2.4, "optB88-vdW": -2.0, "RPBE": 1.09, "range": "3.49 eV, 187% of their mean size (0.42 eV without RPBE)", "signs": "differ, but only by RPBE's"}, "clean": {"rev-vdW-DF2": -2.69, "r²SCAN+rVV10": -3.27, "optB88-vdW": -2.52, "RPBE": 0.51}}, "rise_of_the_top_from_the_clean_face_eV": {"rev-vdW-DF2": 0.71, "r²SCAN+rVV10": 0.87, "optB88-vdW": 0.52, "RPBE": 0.58, "range": "0.35 eV, 52% of their mean size (0.35 eV without RPBE)", "signs": "agree"}, "entrance": "PET-MAD pressed the molecule through the layer onto the slab and lifted it off in several ways, and DFT relaxed only the highest point of the lowest one or two, with the height of its centre held and springs that keep its bonds from stretching far, which can raise it. A point whose layer then moved by over 0.8 Å is passed over, so the easiest way in may be lower. It lay 5.9 Å from the slab, and at -0.14 eV against the free molecule in rev-vdW-DF2. So no clear barrier over the gas was seen, but the potential may hide one further in.", "rates": {"about": "By transition-state theory, at kT/h over the highest in free energy of the top and the two sides, with no tunnelling, diffusion or count of equivalent paths. Where two fragments meet, a constant is per site, and is to be multiplied by both coverages. The adsorbate's atoms vibrate harmonically on a rigid slab, with imaginary modes and those under 50 cm⁻¹ raised to that, which understates the entropy of what is loosely bound. They leave out the layer's own vibrations and the entropy of its arrangements. The products apart have no energy here, so no rise to them is counted.", "°C": [200, 300, 400], "forward": {"rev-vdW-DF2_zero_point_change_to_the_top_eV": -0.18, "rev-vdW-DF2_prefactor_over_the_top_at_300_°C_per_s": "4.2e+12", "log10_rate_constant_per_s": {"rev-vdW-DF2": [7.8, 8.7, 9.3], "r²SCAN+rVV10": [7.5, 8.4, 9.1], "optB88-vdW": [6.8, 7.8, 8.6], "RPBE": [7.5, 8.4, 9.1], "range": [1.0, 0.9, 0.7], "range_without_RPBE": [1.0, 0.9, 0.7]}}, "from_the_gas": {"about": "Of an ideal gas that is trapped at every collision, and then either leaves or takes this step, on 15 sites a nm². It assumes a free way to where the path begins, which may be a ready hole in the layer, so the real chance may be orders of magnitude lower.", "collisions_per_site_and_s_at_10_Pa": [5000.0, 4500.0, 4200.0], "log10_chance_per_collision_if_the_way_in_is_free": {"rev-vdW-DF2": [0.0, 0.0, 0.0], "r²SCAN+rVV10": [0.0, 0.0, 0.0], "optB88-vdW": [0.0, 0.0, 0.0], "RPBE": [-16.3, -14.5, -13.2], "range": [16.3, 14.5, 13.2], "range_without_RPBE": [0.0, 0.0, 0.0]}}}, "in_rev-vdW-DF2": {"apart": {"Rh(MeCp)(chd)*": "Rh to 3 Rh; C to 1 Rh (×3)", "H*": "H to 2 Rh"}, "along_the_path": {"before": {"eV_against_the_top_on_the_structures_mesh": -0.54, "parting_C2–H5_Å": 1.1, "bonded": "Rh to 3 Rh; C to 1 Rh (×3)"}, "top": {"eV_against_the_top_on_the_structures_mesh": 0.0, "parting_C2–H5_Å": 1.48, "bonded": "Rh to 3 Rh; C to 1 Rh (×4); H to 1 Rh"}, "after": {"eV_against_the_top_on_the_structures_mesh": -0.78, "parting_C2–H5_Å": 2.51, "bonded": "Rh to 3 Rh; C to 1 Rh (×4); H to 2 Rh"}}, "at_the_top": {"bonds_to_the_slab_Å": {"Rh1–Rh(s)": [2.66, 2.68, 2.77], "C2–Rh(s)": [2.26], "H5–Rh(s)": [1.69], "C6–Rh(s)": [2.17], "C11–Rh(s)": [2.19], "C13–Rh(s)": [2.18]}, "own_bonds_Å": {"C2–C6": 1.48, "Rh1–C7": 2.22, "C6–C7": 1.47, "Rh1–C9": 2.19, "C7–C9": 1.44, "C9–C11": 1.47, "C6–C13": 1.44, "C11–C13": 1.47, "Rh1–C15": 2.16, "Rh1–C17": 2.16, "C15–C17": 1.44, "Rh1–C19": 2.21, "C17–C19": 1.42, "C19–C21": 1.51, "C21–C24": 1.54, "Rh1–C27": 2.23, "C15–C27": 1.42, "C24–C27": 1.51}, "bader_charge_e": -0.07, "bader_charges_e": {"Rh1": 0.32, "C2": -0.11, "C6": -0.06, "C7": -0.09, "C9": -0.1, "C11": -0.09, "C13": -0.12, "C15": -0.09, "C17": -0.11, "C19": -0.08, "C21": 0.06, "C24": 0.06, "C27": -0.08}, "work_function_eV": {"the_layer_alone": 4.05, "with_it": 3.58}, "wavenumbers_cm-1": "961i 49 60 68 102 106 119 131 151 161 184 244 283 299 319 332 366 375 401 431 522 539 543 566 573 599 663 732 739 766 775 786 798 804 823 833 869 873 886 898 908 938 961 966 988 999 1001 1032 1045 1071 1100 1124 1147 1156 1192 1214 1248 1265 1284 1294 1315 1328 1369 1385 1386 1406 1421 1450 1457 1650 2890 2901 2904 2914 2933 2953 2957 2977 3027 3028 3033 3056 3094 3110", "to_the_nearest_spectators_Å": ["H10–H(l) 2.16", "H14–H(l) 2.26", "C15–H(l) 2.50"], "structure_Å": "Rh1 0.00 0.00 1.79; C2 2.02 3.71 1.85; H3 2.98 4.19 2.14; H4 1.22 4.13 2.49; H5 2.37 4.31 0.55; C6 2.09 2.23 1.87; C7 1.41 1.35 2.83; H8 0.91 1.74 3.72; C9 1.98 0.03 2.72; H10 2.00 -0.69 3.53; C11 2.97 0.02 1.62; H12 3.87 -0.59 1.68; C13 3.07 1.42 1.18; H14 3.99 1.83 0.74; C15 -1.50 -1.39 2.48; H16 -1.58 -2.36 1.96; C17 -2.14 -0.23 1.94; H18 -2.77 -0.29 1.04; C19 -1.81 1.00 2.57; H20 -2.10 1.92 2.05; C21 -1.71 1.07 4.08; H22 -2.73 1.13 4.50; H23 -1.21 2.01 4.38; C24 -0.96 -0.15 4.65; H25 -1.56 -0.64 5.44; H26 -0.03 0.16 5.15; C27 -0.64 -1.16 3.58; H28 0.01 -1.99 3.89; Rh(s) -0.59 -0.21 -0.80; Rh(s) 1.25 1.56 -0.01; Rh(s) 1.89 -1.03 0.04; Rh(s) 0.78 4.16 0.02; H(l) 3.13 -2.40 2.84; H(l) 4.95 2.93 2.47; H(l) -3.82 -2.33 2.65"}}, "notes": ["In RPBE the reactant lies above the free molecule at this structure, so barriers and rates from that state mean little there."], "doubts": ["Some of these results are doubtful; see the notes after them."], "notes_on_the_results": {"doubts": ["In rev-vdW-DF2 1 of 5 starts of Rh(MeCp)(chd)* didn't stay as they were. The lowest of those became Rh(chd)* + (MeCp)*, 0.47 eV below the given state, which may be short-lived.", "Rh(MeCp)(chd)* on the clean face has a ring that lies on the slab, and holds its Rh by only one carbon, so it's well on the way to splitting."]}, "run_times": ["a search for a fragment's layers with the learned potential PET-MAD (250 atoms): 10,582 s on 16 vCPUs (AMD EPYC).", "anneals by molecular dynamics, and relaxations with a learned potential, and not DFT (159 atoms): 96 s on one shared H100.", "relaxations with a learned potential, and not DFT (159 atoms): 2 s on one shared H100.", "rev-vdW-DF2 relaxation of a slab in our DFT code, 4 runs (159 atoms): 344 to 1,196 s each on 16 vCPUs (AMD EPYC).", "rev-vdW-DF2 single point on a slab in our DFT code, with a search for lower electronic states, 3 runs (159 to 187 atoms): 89 to 1,973 s each on 16 vCPUs (AMD EPYC, Intel Xeon).", "a search for a fragment's poses with the learned potential PET-MAD (148 atoms): 2,821 s on 16 vCPUs (AMD EPYC).", "a search for a step's saddles with the learned potential PET-MAD, 2 runs (148 to 187 atoms): 1,296 to 2,346 s each on 16 vCPUs (AMD EPYC, Intel Xeon).", "a search for a fragment's poses among spectators with the learned potential PET-MAD (187 atoms): 3,893 s on 16 vCPUs (Intel Xeon).", "rev-vdW-DF2 search for a saddle and its ends in our DFT code, with the learned potential PET-MAD choosing the steps (187 atoms): 11,529 s on 16 vCPUs (Intel Xeon).", "r²SCAN+rVV10 single point on a slab in our DFT code, with a search for lower electronic states, 2 runs (159 to 187 atoms): 297 to 910 s each on 16 vCPUs (AMD EPYC, Intel Xeon).", "optB88-vdW single point on a slab in our DFT code, with a search for lower electronic states, 2 runs (159 to 187 atoms): 104 to 115 s each on 16 vCPUs (AMD EPYC).", "RPBE single point on a slab in our DFT code, with a search for lower electronic states, 2 runs (159 to 187 atoms): 94 to 105 s each on 16 vCPUs (AMD EPYC).", "rev-vdW-DF2 force constants of an adsorbate by finite differences in our DFT code, 5 runs (187 atoms): 2,035 to 6,311 s each on 16 vCPUs (AMD EPYC, Intel Xeon)."]}